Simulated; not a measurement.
{"formula": "ScMnFeC2", "space_group": "I-4m2", "property": "magnetic moments under pressure", "method": {"name": "r²SCAN, from cells of slightly less and more volume with the shape and atoms relaxed, at 0 K", "program": "dft", "known_error": "In our tests of r²SCAN on three strongly magnetic metals, the net moment's fall with pressure was within 12% of the measured one in two of them, but three times too small in YFe₂, and in 29 crystals whose d ln m/d ln V was 1 or more, another meta-GGA found no magnetic order in half, and typically differed by a factor of two in the rest."}, "notes": ["The remaining notes are on the crystal's structure and ground state.", "r²SCAN puts the magnetic metals Cr, Fe and Co too low in energy beside many of their compounds, so one that has been made can seem unstable, most of all where that element is among its competing phases.", "r²SCAN can give a metal moments that are too large, or that the real one lacks, and can choose the wrong order."], "caution": "Some of these results are doubtful; see the notes after them.", "structure": {"cell": {"a": 3.325, "c": 9.222}, "sites": [["Sc", "2a", 0, 0, 0], ["Mn", "2c", 0, 0.5, 0.25], ["Fe", "2d", 0, 0.5, 0.75], ["C", "4e", 0, 0, 0.3682]], "relaxed_in": "r²SCAN", "starting_structure": "a guess, made by putting other elements into a known structure and scaling its cell"}, "values": {"log_moment_slope_with_log_volume": null, "hydrostatic_bulk_modulus_GPa": 119}, "ground_state": {"method": "r²SCAN", "program": "dft", "energy_above_hull_meV_per_atom": 249, "magnetic_order": "ferromagnetic"}, "notes_on_the_results": {"notes": ["With 2% less and more volume (steps of 0.02 in ln V), and the shape and atoms relaxed, in the same magnetic order, the pressure changes by +2.30 and −2.45 GPa, which is a bulk modulus of 119 GPa. Each 1% of volume changes a by 0.14% and c by 0.73%.", "The integral of the spin density's size, which is 0.68 μB per atom, changes by −0.09% when squeezed and by +0.81% when stretched. Those make no single slope, as where the spin state changes. The squeezed side alone gives a d ln m/d ln V of 0.05 and the stretched side 0.40, and neither counts as a result."]}, "run_times": {"this_property": ["r²SCAN relaxation in a fixed cell, 7 runs (5 atoms, 1,728 k-points, spin-polarised): from 8 s to 25 s (both of those: 3 steps) on 16 vCPUs, summing to 1.8 min."]}}